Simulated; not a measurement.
{"formula": "Ag6AuZn5", "space_group": "Immm", "property": "electric field gradients and quadrupole couplings", "method": {"name": "r²SCAN", "program": "dft", "known_error": "These runs use's own PAW data, which differ from the ground state's."}, "notes": ["The gradients are for atoms at rest. Vzz is the tensor's principal value of largest size. A coupling is the size of eQVzz/h, for the isotope's tabulated quadrupole moment Q (Stone, IAEA, INDC(NDS)-0833, 2021). A site's number counts its element's sites in the structure's order.", "Spin–orbit coupling is left out, which can move the gradients at and beside Au. In our tests it moved some heavy elements' by next to nothing, and Bi's in Bi₂Se₃ by over half."], "caution": "Some of these results are doubtful; see the notes after them.", "values": {"sites": {"Ag1": {"Vzz_1e21_V_per_m2": -2.26, "asymmetry": 0.47}, "Ag2": {"Vzz_1e21_V_per_m2": 2.59, "asymmetry": 0.86}, "Au": {"Vzz_1e21_V_per_m2": -2.56, "asymmetry": 0.85, "Vzz_axis": "along b", "isotope": "197Au", "quadrupole_coupling_size_MHz": 33.9, "highest_NQR_line_MHz": 18.9}, "Zn1": {"Vzz_1e21_V_per_m2": -0.84, "asymmetry": 0.22, "isotope": "67Zn", "quadrupole_coupling_size_MHz": 2.47, "highest_NQR_line_MHz": 0.735}, "Zn2": {"Vzz_1e21_V_per_m2": -0.66, "asymmetry": 0.57, "isotope": "67Zn", "quadrupole_coupling_size_MHz": 1.94, "highest_NQR_line_MHz": 0.552}, "Zn3": {"Vzz_1e21_V_per_m2": 0.8, "asymmetry": 0.23, "isotope": "67Zn", "quadrupole_coupling_size_MHz": 2.35, "highest_NQR_line_MHz": 0.698}}}, "structure": {"cell": {"a": 4.205, "b": 7.226, "c": 12.523}, "sites": [["Ag", "4g", 0, 0.2726, 0], ["Ag", "8l", 0, 0.2357, 0.33], ["Au", "2b", 0, 0.5, 0.5], ["Zn", "2c", 0.5, 0.5, 0], ["Zn", "4i", 0, 0, 0.1558], ["Zn", "4j", 0.5, 0, 0.3243]], "relaxed_in": "r²SCAN", "starting_structure": "a calculated one from the Alexandria database"}, "ground_state": {"method": "r²SCAN", "program": "dft", "energy_above_hull_meV_per_atom": 34, "magnetic_order": "none"}, "notes_on_the_results": {"notes": ["By Löwdin's projections in the DFT code, Au's d orbitals hold 9.80 electrons, and dxy + dx²−y² − (dxz + dyz)/2 − dz² is 0.00, with z along the axis of Vzz. These counts move charge from anions to cations, so they compare only between sites with like neighbours, and to about 0.03 electron. A positive imbalance makes Vzz more positive, but uneven p orbitals, which aren't counted, often outweigh it.", "The gradient at Au is less sure than the known error says. Those of linear gold(I) were 11 to 38% too small, and those of square-planar gold(III) up to 1.9 mm/s off, most of all where the measured one is near zero.", "At Ag1, Ag2, Zn1, Zn2 and Zn3, a coarser mesh of k-points may change the gradient by up to a quarter, or by 0.04 × 10²¹ V/m² where it is small.", "Where the asymmetry is near 1, Vzz's sign and axis say little."]}, "run_times": {"this_property": ["r²SCAN single point with electric field gradients (12 atoms, 1,080 k-points): 84 s on 4 vCPUs (Intel Xeon).", "r²SCAN single point with electric field gradients on a coarser k-mesh as a check (12 atoms, 480 k-points): 13 s on 4 vCPUs (AMD EPYC).", "r²SCAN single point (12 atoms, 480 k-points): 27 s on 16 vCPUs (Intel Xeon).", "Together these used 14 vCPU-minutes."]}}